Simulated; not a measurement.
{"formula": "TcRu3", "space_group": "P6_3/mmc", "property": "Bader charges", "method": {"name": "r²SCAN, with Bader's analysis of the density", "program": "our DFT code", "known_error": "In our tests on over 100 crystals, our DFT code's and VASP's mean charges of an element differed by 0.01 e in the median, and by about 0.3 e at most, in perchlorates, where our DFT code's match a calculation with all the electrons."}, "notes": ["A Bader charge is not an oxidation state: in a salt it's usually smaller, and in an alloy it also counts how the atoms share the space.", "Our own script averages the atoms' charges, and gives any maximum of the density on a bond between two like atoms of a non-metal or metalloid to those atoms.", "Electrons between the atoms, as in an electride, count as an atom's unless the density has a maximum there."], "structure": {"cell": {"a": 5.428, "c": 4.277}, "sites": [["Tc", "2c", "1/3", "2/3", 0.25], ["Ru", "6h", 0.8325, 0.665, 0.25]], "relaxed_in": "r²SCAN", "starting_structure": "a calculated one from the Materials Project"}, "values": {"mean_charges_e": {"Tc": 0.37, "Ru": -0.12}, "mean_basin_volumes_Å3": {"Tc": 13.1, "Ru": 13.8}}, "ground_state": {"method": "r²SCAN", "program": "our DFT code", "energy_above_hull_meV_per_atom": 0, "magnetic_order": "none"}, "run_times": {"this_property": ["Our DFT code, r²SCAN single point with Bader charges (8 atoms, 972 k-points): 29 s on 4 vCPUs (Intel Xeon)."]}}